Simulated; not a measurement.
{"formula": "Pd2Zn3", "space_group": "R-3m", "property": "electric field gradients and quadrupole couplings", "method": {"name": "r²SCAN", "program": "our DFT code", "known_error": "In our tests on 74 crystals, 83 quadrupole couplings of various elements lay typically 10% from the measured ones, and within 25% four times in five, though small ones can be far off."}, "notes": ["The gradients are for atoms at rest. Vzz is the tensor's principal value of largest size. A coupling is the size of eQVzz/h, for the isotope's tabulated quadrupole moment Q (Stone, IAEA, INDC(NDS)-0833, 2021). A site's number counts its element's sites in the structure's order.", "The gradient at Pd is what is left of large parts that cancel. In our repeats of gradients over 0.3 × 10²¹ V/m² that passed our other checks, our DFT code's and VASP's sizes differed by over a quarter at 3 of 36 sites of Pd and 12 of 55 of Pt."], "caution": "Some of these results are doubtful; see the notes after them.", "structure": {"cell": {"a": 4.195, "c": 13.821}, "sites": [["Pd", "6c", 0, 0, 0.3977], ["Zn", "3a", 0, 0, 0], ["Zn", "6c", 0, 0, 0.2013]], "relaxed_in": "r²SCAN", "starting_structure": "a calculated one from the Alexandria database"}, "values": {"sites": {"Pd": {"Vzz_1e21_V_per_m2": -6.0, "asymmetry": 0.0, "isotope": "105Pd", "quadrupole_coupling_size_MHz": 95.7, "highest_NQR_line_MHz": 28.7}, "Zn1": {"Vzz_1e21_V_per_m2": 4.78, "asymmetry": 0.0, "Vzz_axis": "along c (towards a neighbouring Zn)", "isotope": "67Zn", "quadrupole_coupling_size_MHz": 14.1, "highest_NQR_line_MHz": 4.23}, "Zn2": {"Vzz_1e21_V_per_m2": 1.27, "asymmetry": 0.0, "Vzz_axis": "along c (along its bonds to Pd and Zn)", "isotope": "67Zn", "quadrupole_coupling_size_MHz": 3.74, "highest_NQR_line_MHz": 1.12}}}, "ground_state": {"method": "r²SCAN", "program": "our DFT code", "energy_above_hull_meV_per_atom": 39, "magnetic_order": "none"}, "notes_on_the_results": {"notes": ["At Pd, a coarser mesh of k-points may change the gradient by up to a quarter, or by 0.04 × 10²¹ V/m² where it is small."]}, "run_times": {"this_property": ["Our DFT code, r²SCAN single point with electric field gradients (5 atoms, 5,600 k-points): 10 s on 16 vCPUs (AMD EPYC).", "Our DFT code, r²SCAN single point with electric field gradients (5 atoms, 2,700 k-points): 18 s on 4 vCPUs (AMD EPYC).", "Together these used 3.9 vCPU-minutes."]}}